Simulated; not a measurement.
{"formula": "Ca8RhAu2", "space_group": "C2/m", "property": "plasma frequency and Fermi velocity", "method": {"name": "r²SCAN", "program": "The DFT code and BoltzTraP2 26.3.1", "known_error": "In our tests on 28 metals, its plasma frequencies missed the measured ones by 13% in the median and were mostly too high, most of all in the magnets Fe and FeSn, at 1.7 and 2.6 times the measured."}, "notes": ["BoltzTraP2 interpolated the bands from 3326 irreducible k-points. The sums over the Fermi surface are at 300 K, without spin–orbit coupling. The plasma frequency is Drude's, unscreened. All electrons are taken to have one mean free path λ, which isn't calculated. Correlations that make electrons heavier are left out."], "values": {"plasma_frequency_eV": 2.93, "rms_fermi_velocity_1e5_m_per_s": 3.87, "resistivity_times_mean_free_path_1e-16_ohm_m2": 24.3, "lowest_plasma_frequency_eV": 2.65, "highest_plasma_frequency_eV": 3.39, "resistivity_times_mean_free_path_along_best_axis_1e-16_ohm_m2": 19.1, "resistivity_times_mean_free_path_along_worst_axis_1e-16_ohm_m2": 28.6}, "structure": {"cell": {"a": 22.169, "b": 4.215, "c": 7.722, "beta": 92.93}, "sites": [["Ca", "4i", 0.104, 0, 0.5239], ["Ca", "4i", 0.1245, 0, 0.0296], ["Ca", "4i", 0.2637, 0, 0.3008], ["Ca", "4i", 0.4931, 0, 0.7705], ["Rh", "2a", 0, 0, 0], ["Au", "4i", 0.336, 0, 0.6793]], "relaxed_in": "r²SCAN", "starting_structure": "a calculated one from the Alexandria database"}, "ground_state": {"method": "r²SCAN", "program": "dft", "energy_above_hull_meV_per_atom": 59, "magnetic_order": "none"}, "notes_on_the_results": {"notes": ["The plasma frequency is 3.39 eV at 16° from c, 2.67 along b and 2.65 at 16° from the normal to the bc plane, with a root mean square of 2.93. On their own k-mesh, these sums have 0.72 states per eV and atom at the Fermi level.", "The resistivity times λ is 19.1 × 10⁻¹⁶ Ω m² at 16° from c, 27.8 along b and 28.6 at 16° from the normal to the bc plane, with a harmonic mean of 24.3."]}, "run_times": {"this_property": ["r²SCAN single point with band energies, 11 runs (11 atoms, 144 k-points): from 14 s (bands at 320 k-points) to 2.1 min (bands at 1,278 k-points) on 16 vCPUs, summing to 6.7 min.", "BoltzTraP2, band interpolation and Boltzmann transport, 4 runs (11 atoms, 7 bands): from 3 s (64 irreducible k-points) to 7 s (1,278 irreducible k-points) on 4 vCPUs (Intel Xeon), summing to 16 s.", "BoltzTraP2, band interpolation and Boltzmann transport (11 atoms, 7 bands, 3,326 irreducible k-points): 29 s on 32 vCPUs (AMD EPYC).", "Together these used 2.1 vCPU-hours."]}}